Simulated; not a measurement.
{"property": "adsorption energy", "adsorbate": "RuCpEt(CO)2", "adsorbate_name": "dicarbonyl(cyclopentadienyl)(ethyl)ruthenium", "adsorbate_formula": "C9H10O2Ru", "surface": "bare W(110)", "series": ["Adsorption of compounds of Ru on bare W(110), changing the ligands", "Adsorption of RuCpEt(CO)2 on the close-packed faces of bare metals, changing the metal", "Adsorption of RuCpEt(CO)2 on the metals, nitrides and oxides that meet in selective deposition, changing the surface"], "definition": "The energy of the slab with one adsorbate, less those of the relaxed clean slab and the free adsorbate, so that a negative one means binding. It has no zero-point, thermal or spin–orbit term.", "method": "Plane-wave PAW DFT, with a dipole correction and Gaussian smearing of 0.2 eV, extrapolated to none. r²SCAN+rVV10 relaxed the slabs at a cutoff of 570 eV with a Γ-centred 3×3 mesh. rev-vdW-DF2 and vdW-DF2 each relaxed the lowest structure and its references again, with no search of its own (so a looser form may be lower in it) and with the slab scaled to its own lattice, at 510 eV (570 for vdW-DF2). The free adsorbate is in a box, at Γ with 0.01 eV of smearing, relaxed from a conformer that the learned potential OrbMol chose. The DFT code's cutoffs are the middle of a smooth edge, and its single points have its search for lower electronic states. The slab's runs have no spin, and that with the adsorbate was tested for a magnetic state.", "slab": "The slab was cut from the bulk crystal, with 4 atomic layers. The lowest 2 are held at the bulk's places. Its cell has 64 W, and one adsorbate on one side, which is 0.88 per nm².", "search": "The learned potential PET-MAD with D3 and another learned potential proposed poses from 240 starts and 48 further moves. DFT took a few steps in 14 trials, and went on to relax 4. The search was for the whole molecule, and didn't look for its reactions, whose products may lie much lower. A further search with PET-MAD, from 80 more starts, let the molecule's ligands slip on its metal, and DFT's trials include its best whole poses. Starts were put in contact, so a barrier may lie between the gas and a structure here.", "known_errors": "Against 16 measured energies of NH₃ and small organic molecules on Cu, Ag, Au and Pt, r²SCAN+rVV10 failed our check. It missed them by 0.22 eV on average (31% of their mean), always binding too strongly, and changes between like cases by 0.22 eV (42%). The other methods' errors in the energies were 11% in rev-vdW-DF2, 34% in vdW-DF2 and 55% in RPBE (4 cases). None of those adsorbates had Ru. Against the RPA on its own structures, on Cu, Ru, Mo and TiN, r²SCAN+rVV10 bound molecules more strongly by 0.42 eV on average (44%, in 38 cases), and atoms and radicals by 0.45 eV (12%, in 17). rev-vdW-DF2 did so by 21% and 13%. In 70 random cases, two searches that were at least as thorough as this one differed by over 0.05 eV in five (by up to 1.2 eV, or about 50%), and in a sixth only one of them found a minimum with the molecule whole. So a lower structure is missed in a few per cent or more. In 25 cases, 1.3 to 2 times the area moved the energy by 0.02 eV on average (1%), and 0.19 at most. On ten metallic faces two more held layers moved CO's and O's energies by 0.06 eV on average (2%), and by 0.13 at most.", "adsorption_energy_eV": {"r²SCAN+rVV10": -4.51, "rev-vdW-DF2": -3.96, "vdW-DF2": -1.74}, "agreement": "The 3 functionals agree on the sign. They span 2.77 eV, or 61% of r²SCAN+rVV10's value.", "log10_of_the_desorption_rate_per_s": {"about": "Only an estimate, which takes the binding energy for the barrier. Its prefactor of 1e16 per second is assumed, and could be off by two or three powers of ten. Each 0.1 eV of error in the energy is about another, and r²SCAN+rVV10 mostly binds too strongly, so the true rate is probably higher, and may lie outside the range. A reaction may come first.", "150 °C": {"r²SCAN+rVV10": -38, "range_over_the_functionals": [-38, -5]}, "300 °C": {"r²SCAN+rVV10": -24, "range_over_the_functionals": [-24, 1]}}, "in_r²SCAN+rVV10": {"geometry": {"about": "A bond here is a distance within 0.4 Å of the sum of two covalent radii, or 0.3 Å with H.", "binding": "1 of its C is bonded to 3 W of the surface; 1 of its C is bonded to 2 W of the surface; its Ru is bonded to 1 W of the surface; 1 of its O is bonded to 1 W of the surface; 1 of its O is bonded to 2 W of the surface; 1 of its H is bonded to 1 W of the surface; 1 of its C is bonded to 1 W of the surface.", "bonds_to_the_surface": {"adsorbate C (which had bonds to 1 O and 1 Ru) to surface W": {"ang": [2.05, 2.06, 2.22, 2.24, 2.39], "bond_index_ICOBI": [0.7, 0.76, 0.34, 0.36, 0.32]}, "adsorbate Ru (which had bonds to 8 C) to surface W": {"ang": [2.77], "bond_index_ICOBI": [0.31]}, "adsorbate O (which had bonds to 1 C) to surface W": {"ang": [2.15, 2.18, 2.24], "bond_index_ICOBI": [0.39, 0.33, 0.33]}, "adsorbate H (which had bonds to 1 C) to surface W": {"ang": [1.92], "bond_index_ICOBI": [0.14]}, "adsorbate C (which had bonds to 1 C, 2 H and 1 Ru) to surface W": {"ang": [2.46], "bond_index_ICOBI": [0.27]}}, "height_of_its_lowest_C_over_the_outermost_W_ang": 1.33, "its_most_changed_bonds_free_and_adsorbed_ang": {"Ru–C": [[1.847, 2.125], [1.847, 2.064], [2.291, 2.224], [2.294, 2.25]], "C–O": [[1.152, 1.364], [1.152, 1.277]], "C–H": [[1.093, 1.185], [1.078, 1.081], [1.092, 1.094], [1.092, 1.09]]}, "largest_move_in_the_slab_but_for_H_ang": {"W": 0.28}, "shortest_distance_to_its_periodic_images_ang": 5.24}, "parts_of_the_energy_eV": {"straining_the_slab": 0.79, "straining_the_adsorbate": 4.99, "between_its_periodic_images_without_the_slab": 0.0, "joining_the_two_in_those_shapes": -10.29}, "rVV10's_term_within_the_whole_eV": -1.14, "bader_charges_e": {"net_on_the_adsorbate's_atoms": -2.32, "at_its_closest_bonds_before_and_after": {"adsorbate Ru (which had bonds to 8 C)": [0.85, 0.59], "adsorbate O (which had bonds to 1 C)": [-1.2, -1.18], "adsorbate H (which had bonds to 1 C)": [-0.03, -0.11], "adsorbate C (which had bonds to 1 O and 1 Ru)": [0.98, -0.24]}}, "dipole_of_the_free_adsorbate_debye": 3.34, "work_function_clean_and_covered_eV": [4.99, 3.85], "d_band_centre_of_the_clean_site_from_the_fermi_level_eV": {"W": 0.0}, "other_relaxed_structures": [{"binding": "2 of its C are each bonded to 3 W of the surface; 1 of its O is bonded to 1 W of the surface; 1 of its O is bonded to 2 W of the surface.", "closest_bonds": ["adsorbate C (which had bonds to 1 O and 1 Ru) to surface W, 2.09 Å", "adsorbate C (which had bonds to 1 O and 1 Ru) to surface W, 2.10 Å"], "energy_from_the_same_zero_eV": -4.34}], "structure": {"about": "In Å, from the slab's nearest atom, with z along the outward normal.", "cell_ang": [[10.951, 0.0, 0.0], [-3.65, 10.325, 0.0], [0.0, 0.0, 28.0]], "adsorbate": ["Ru 1.59 0.71 2.15", "C 2.11 2.14 3.88", "C 3.31 1.83 3.17", "C 3.52 0.43 3.26", "C 2.45 -0.14 4.01", "C 1.59 0.93 4.40", "H 1.66 3.11 3.96", "H 3.95 2.54 2.67", "H 4.34 -0.12 2.82", "H 2.32 -1.19 4.25", "H 0.67 0.84 4.97", "C -0.56 -1.33 3.18", "C -0.40 -0.01 2.43", "H -1.60 -1.67 3.13", "H -0.32 -1.19 4.23", "H 0.06 -2.13 2.78", "H -0.91 0.81 2.93", "H -1.16 -0.09 1.52", "C 0.48 2.36 1.40", "O -0.62 2.77 1.91", "C 1.86 -1.04 1.08", "O 2.14 -2.31 1.49"], "nearest_atoms_of_the_slab": ["W 0.00 0.00 0.00", "W 2.82 0.10 -0.32", "W 1.79 2.64 -0.16", "W -1.02 2.69 -0.20", "W 0.84 -2.53 -0.24", "W 3.63 -2.55 -0.16", "W -2.77 0.05 -0.30", "W 4.56 2.64 -0.30", "W -1.84 -2.54 -0.29", "W 5.47 0.05 -0.28", "W 0.87 5.24 -0.28", "W 1.79 -5.12 -0.31", "W 1.79 -1.23 -2.43", "W -3.70 2.64 -0.27"]}}, "as_the_other_functionals_relaxed_it": {"rev-vdW-DF2": {"lattice_longer_by_percent": 0.3, "binding": "2 of its C are each bonded to 3 W of the surface; its Ru is bonded to 1 W of the surface; 1 of its O is bonded to 1 W of the surface; 1 of its O is bonded to 2 W of the surface; 1 of its H is bonded to 1 W of the surface; 1 of its C is bonded to 1 W of the surface.", "bond_from_its_C_to_W_ang": 2.06}, "vdW-DF2": {"lattice_longer_by_percent": 2.7, "binding": "1 of its C is bonded to 3 W of the surface; 1 of its C is bonded to 2 W of the surface; 1 of its O is bonded to 2 W of the surface; 1 of its O is bonded to 1 W of the surface.", "bond_from_its_C_to_W_ang": 2.12}}, "orbital_levels_from_the_vacuum_eV": {"about": "An empty level within 1.2 eV of the vacuum is left out.", "r²SCAN+rVV10": {"free_adsorbate": {"highest_filled": -5.7, "lowest_empty": -1.58}}}, "runs_below": "They are those on the slab with its adsorbate, and any that ran out of memory. The references' had like inputs, and are left out with their warnings. The first steps were stopped after six on purpose, which the DFT code can call a failure.", "run_times": ["relaxations with a learned potential, and not DFT (86 atoms): 33 s on one shared H100.", "search for poses with the learned potential PET-MAD-S 1.6.0 and D3, 2 runs (86 atoms): 924 to 1,299 s each on 16 vCPUs (AMD EPYC).", "r²SCAN+rVV10 first steps from several poses in the DFT code, 4 runs (86 atoms): 967 to 3,124 s each on 8 vCPUs (AMD EPYC, Intel Xeon).", "r²SCAN+rVV10 relaxation, 5 runs (86 atoms): 864 to 2,180 s each on 8 vCPUs (AMD EPYC, Intel Xeon).", "r²SCAN+rVV10 single point (86 atoms): 1,542 s on 16 vCPUs (AMD EPYC).", "r²SCAN+rVV10 single point (86 atoms): 618 s on 8 vCPUs (AMD EPYC).", "run in the DFT code that needed more memory, 2 runs: 168 to 329 s each on 8 vCPUs (AMD EPYC).", "rev-vdW-DF2 relaxation (86 atoms): 1,497 s on 8 vCPUs (AMD EPYC).", "rev-vdW-DF2 single point (86 atoms): 168 s on 8 vCPUs (AMD EPYC).", "vdW-DF2 relaxation (86 atoms): 808 s on 16 vCPUs (AMD EPYC).", "vdW-DF2 single point (86 atoms): 180 s on 16 vCPUs (AMD EPYC)."]}